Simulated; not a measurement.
{"formula": "PbTe", "space_group": "P6_3/mmc", "property": "electric field gradients and quadrupole couplings", "method": {"name": "r²SCAN+rVV10", "program": "dft", "known_error": "In our tests on 74 crystals, 83 quadrupole couplings of various elements lay typically 10% from the measured ones, and within 25% four times in five, though small ones can be far off."}, "notes": ["The gradients are for atoms at rest. Vzz is the tensor's principal value of largest size.", "Spin–orbit coupling is left out, which can move the gradients at and beside Pb and Te. In our tests it moved some heavy elements' by next to nothing, and Bi's in Bi₂Se₃ by over half.", "We haven't compared a gradient at Pb with measurement, so the known error doesn't cover it.", "The remaining notes are on the crystal's structure and ground state.", "The ground state's two gaps alone don't show whether spin–orbit coupling has inverted the bands.", "Without spin–orbit coupling, the gap in r²SCAN+rVV10 of a compound of Pb, Bi or Po can be far wider than the real one, as it is in PbTe and Bi₂Te₃.", "With spin–orbit coupling a gap in r²SCAN+rVV10 is usually too narrow, unless the bands are inverted, so it needn't be nearer the real one than the gap without."], "structure": {"cell": {"a": 5.467, "c": 6.524}, "sites": [["Pb", "2c", "1/3", "2/3", 0.25], ["Te", "2d", "1/3", "2/3", 0.75]], "relaxed_in": "r²SCAN+rVV10", "starting_structure": "a calculated one from the Alexandria database"}, "values": {"sites": {"Pb": {"Vzz_1e21_V_per_m2": 1.84, "asymmetry": 0.0, "Vzz_axis": "along c (towards a neighbouring Te)"}, "Te": {"Vzz_1e21_V_per_m2": -1.69, "asymmetry": 0.0}}}, "ground_state": {"method": "r²SCAN+rVV10", "program": "dft", "energy_above_hull_meV_per_atom": 171, "magnetic_order": "none"}, "notes_on_the_results": {"notes": ["By Löwdin's projections, Pb's p orbital along the axis of Vzz holds 0.59 electrons, and the two across it 0.59 each on average. These counts move charge from anions to cations, so they compare only between sites with like neighbours, and to about 0.03 electron. In our tests an imbalance of under 0.2 electron followed the gradient poorly.", "The remaining notes are on the crystal's structure and ground state.", "The crystal lies 171 meV per atom above another structure of this formula, a measured one (COD 9011358) in space group Fm-3m."]}, "run_times": {"this_property": ["r²SCAN+rVV10 single point with electric field gradients (4 atoms, 294 k-points): 8 s on 4 vCPUs (Intel Xeon).", "r²SCAN+rVV10 single point (4 atoms, 294 k-points): 9 s on 4 vCPUs (Intel Xeon).", "Together these used 68 vCPU-seconds."]}}